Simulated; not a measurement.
{"material": "amorphous SiO₂/largely crystalline HfO₂ with an oxide layer of 50% Dy and 50% Li", "family": "dipole layers between amorphous silica and largely crystalline hafnia", "design": {"dopant": "Li", "codopant": "Dy", "share": 50}, "added_cations_1e14_per_cm2": {"Dy": 3.63, "Li": 3.63}, "method": "Learned potentials made this structure. NEP89 quenched the two films, and PET-MAD relaxed them, and then, with every mass set to 25 u, melted the middle of the stack at 5000 K, held it at 3200 K for 4.5 ps, cooled it to 1400 K in 9 ps and then to 100 K, and relaxed it. r²SCAN in our DFT code at 500 eV (PAW, Γ point, dipole correction) then relaxed it for up to 12 steps, towards 0.12 eV/Å. Atoms tagged 0 stayed where the potentials put them, and those tagged 2 moved as one body. The undoped stacks' and crystalline oxides' values were calculated beforehand in our DFT code, with the same PAW files. A threshold shift is the vacuum step of a blank, which is the same stack with a layer of HfO₂, less this stack's. The learned potential is poor for open 4f shells, so it melted Y in place of Dy, and only the DFT relaxation tells the two apart. There Dy is trivalent, with its 4f electrons held in the core, so their levels are left out of the gap.", "check_against_measurements": "This method missed its check: for six elements, differences between mean shifts were 0.32 V off, where 0.25 was allowed and predicting no change gives 0.44. That supports a large change's direction, and not its size. The other quantities are unchecked. Measured with Dy alone, in other stacks: about −0.25 V from a 1 nm cap, of which an unknown share reached the interface (Van Elshocht et al., Journal of Vacuum Science and Technology B 27, 209, 2009). No measured shift was compared for Li.", "limits": "There is no silicon channel, gate metal or fixed charge, and the layer was put at the interface by hand. The potentials have no explicit long-range electrostatics. PET-MAD's energies favour large dipoles more than r²SCAN's do, so it probably exaggerates differences between layers. The slab's free faces can set its gap. The melt's height is fixed by an assumed volume for each oxide, which the added thickness mostly repeats.", "note": "This is one small glass. Its step scatters from glass to glass by 0.6 to 1.2 V, depending on the layer, so only the mean of many is a prediction. A state's shares are as our DFT code divides it among the atoms, and another division would give other shares.", "caution": "Some of these results are doubtful; see the notes after them.", "zero_of_the_shifts": "The blank only adds HfO₂ to HfO₂, which should shift nothing, yet its vacuum step lies 0.26 ± 0.05 V from that of the stack with no layer, for an unknown cause. So the zero of these shifts is unsure by about that much, and those from the blank were mostly more negative than the measured ones.", "threshold_shift_of_all_cells_V": {"mean": -0.614, "standard_error": 0.071, "cells": 128, "mean_from_the_stack_with_no_layer": -0.349}, "r2SCAN": {"vacuum_step_hafnia_less_silica_eV": 0.908, "slab_gap_eV": 3.324, "highest_filled_state_shares": {"O": 0.94, "Si": 0.0, "Hf": 0.05, "Dy": 0.0, "Li": 0.0}, "lowest_empty_state_shares": {"O": 0.66, "Si": 0.31, "Hf": 0.0, "Dy": 0.01, "Li": 0.02}, "threshold_shift_V": -1.362, "largest_force_left_eV_per_angstrom": 0.11, "dopants": {"Dy": {"effective_coordination_number": 5.55, "oxygen_bond_angstrom": 2.242, "share_of_its_oxygens_on_Si": 0.43, "share_of_its_oxygens_on_Hf": 0.76}, "Li": {"effective_coordination_number": 3.25, "oxygen_bond_angstrom": 1.99, "share_of_its_oxygens_on_Si": 0.5, "share_of_its_oxygens_on_Hf": 0.71}}, "Si_O_Si_bridges": 40, "oxygens_on_one_Si": 16, "O_O_bonds": 0}, "structure_from_the_learned_potentials": {"cell_angstrom": [10.5, 10.5, 29.0], "elements": "O O Si Si Si O O O Si O O Si O O Si O Si O Si Si O O O O O Si O Si O O O O Si O Si Si O O Si O O O O Si O O O O O O Si O O Si O O O O O O Si O Si O Si Si O O O Si Si O O O O O O O Hf O O Hf O Hf O Hf Hf O Hf O Hf Hf O O Hf O O O Hf O O O O O O Hf O O Hf O O Hf O O Hf O Hf O Hf O Hf Hf Hf O Hf O Hf O O O Hf O O O O O O O O O Hf O O Hf Dy O Li O O Li O O Li Dy Li O Dy O Dy O", "tags": "1110001110011001101110100001111000000010001001111010111100111110101110002211112111212211122112112221222112211121111121111221221112121211221111121111111111111111", "positions_angstrom": [[4.671, 6.859, 10.146], [10.087, 4.7, 14.644], [1.131, 5.33, 11.448], [5.177, 0.056, 7.155], [10.236, 8.836, 7.541], [8.065, 0.122, 8.854], [4.802, 4.197, 11.013], [1.216, 0.322, 10.616], [8.275, 2.278, 10.925], [1.141, 4.42, 7.935], [4.697, 5.555, 5.975], [3.532, 3.184, 11.445], [9.519, 7.197, 14.055], [2.021, 5.082, 5.57], [1.091, 3.98, 6.368], [1.439, 6.103, 12.82], [4.56, 8.442, 10.832], [6.965, 6.523, 7.118], [10.138, 10.382, 10.317], [4.701, 5.2, 9.702], [1.448, 6.183, 10.058], [5.476, 10.496, 8.718], [8.302, 6.493, 9.609], [4.266, 1.364, 6.756], [8.49, 2.088, 7.126], [3.159, 6.142, 6.1], [2.283, 10.496, 5.785], [6.661, 10.472, 9.811], [1.951, 3.878, 11.378], [3.368, 1.8, 10.525], [7.778, 5.988, 11.982], [9.384, 10.019, 6.745], [2.674, 8.983, 6.298], [4.204, 9.258, 6.876], [2.622, 1.268, 6.768], [8.585, 3.684, 6.782], [8.774, 4.814, 7.962], [2.877, 6.382, 7.688], [2.669, 0.47, 9.864], [6.706, 0.15, 6.549], [2.934, 7.616, 5.416], [1.292, 8.655, 7.13], [2.763, 10.014, 14.234], [8.154, 0.487, 7.276], [1.854, 2.555, 6.19], [7.61, 6.114, 16.027], [3.27, 4.56, 9.272], [6.083, 9.178, 10.689], [6.961, 1.265, 10.763], [9.471, 7.399, 7.348], [6.364, 10.252, 15.056], [7.084, 4.106, 6.191], [8.688, 2.409, 12.459], [8.73, 5.859, 17.256], [9.601, 1.52, 10.191], [6.945, 3.878, 14.924], [10.009, 3.853, 5.935], [5.543, 4.683, 8.338], [4.058, 8.308, 12.396], [10.057, 4.978, 11.213], [8.5, 5.292, 10.737], [2.567, 5.106, 19.777], [3.993, 8.984, 13.953], [2.164, 1.002, 8.328], [7.513, 2.486, 15.468], [2.068, 5.464, 8.751], [10.03, 6.714, 16.854], [3.476, 9.536, 10.107], [6.901, 1.259, 14.571], [8.352, 6.4, 7.981], [6.032, 5.204, 6.865], [10.206, 9.215, 9.122], [9.424, 3.272, 21.939], [1.919, 10.133, 21.32], [7.169, 0.658, 18.936], [9.053, 4.254, 17.262], [9.094, 2.198, 15.363], [5.682, 10.456, 16.48], [3.361, 8.533, 21.769], [5.454, 3.602, 18.673], [0.421, 0.215, 17.766], [9.391, 8.478, 15.675], [10.003, 8.616, 23.584], [6.046, 3.729, 20.734], [1.949, 1.538, 23.245], [3.13, 1.496, 21.582], [8.982, 10.055, 18.884], [7.856, 4.15, 20.119], [6.227, 4.702, 16.95], [4.178, 3.315, 21.735], [8.736, 1.353, 21.734], [1.692, 9.994, 19.217], [2.859, 8.308, 19.771], [6.86, 4.689, 22.479], [6.054, 10.319, 20.618], [1.866, 4.654, 15.647], [9.815, 6.966, 21.698], [7.262, 7.679, 23.51], [5.986, 6.553, 22.558], [1.416, 1.852, 15.554], [9.93, 10.108, 21.444], [1.554, 3.488, 21.445], [2.03, 8.584, 23.399], [6.76, 1.901, 21.242], [5.319, 8.747, 18.664], [0.676, 6.859, 23.159], [1.773, 6.748, 21.46], [9.508, 1.702, 19.786], [6.267, 7.187, 19.499], [2.355, 6.739, 17.724], [1.942, 4.963, 23.468], [5.363, 1.417, 17.922], [1.121, 3.431, 17.912], [6.904, 2.552, 16.972], [1.515, 10.253, 15.801], [4.564, 0.977, 19.694], [8.769, 5.176, 21.7], [7.704, 9.374, 14.693], [0.429, 3.204, 19.764], [4.079, 8.01, 15.284], [1.196, 6.746, 19.464], [3.073, 5.109, 21.76], [0.561, 3.321, 23.139], [5.16, 5.716, 20.666], [8.432, 8.476, 22.105], [9.945, 1.356, 23.427], [3.93, 8.015, 17.362], [10.382, 5.176, 19.889], [7.745, 8.886, 20.005], [7.429, 10.269, 22.103], [0.873, 6.3, 14.752], [9.966, 5.147, 23.48], [0.219, 8.592, 19.292], [5.446, 8.324, 21.322], [7.49, 6.764, 21.158], [5.095, 6.266, 17.858], [3.991, 6.699, 22.82], [4.357, 10.457, 22.007], [1.037, 8.189, 15.53], [2.79, 9.756, 17.424], [0.143, 3.398, 16.091], [1.934, 1.588, 19.765], [7.731, 6.23, 18.458], [0.737, 10.206, 23.033], [8.178, 5.391, 13.986], [10.199, 10.186, 14.944], [2.067, 1.817, 17.79], [5.338, 9.882, 13.881], [7.974, 3.776, 10.334], [0.742, 2.443, 10.685], [9.387, 9.81, 11.632], [3.739, 2.192, 17.045], [8.023, 2.668, 18.841], [3.218, 4.646, 17.8], [8.861, 7.919, 12.233], [3.751, 2.8, 12.958], [8.885, 0.548, 13.536], [4.601, 4.509, 15.985], [3.325, 2.982, 15.008], [8.511, 9.152, 17.286]]}, "structure_after_r2SCAN": {"cell_angstrom": [10.5, 10.5, 29.0], "elements": "O O Si Si Si O O O Si O O Si O O Si O Si O Si Si O O O O O Si O Si O O O O Si O Si Si O O Si O O O O Si O O O O O O Si O O Si O O O O O O Si O Si O Si Si O O O Si Si O O O O O O O Hf O O Hf O Hf O Hf Hf O Hf O Hf Hf O O Hf O O O Hf O O O O O O Hf O O Hf O O Hf O O Hf O Hf O Hf O Hf Hf Hf O Hf O Hf O O O Hf O O O O O O O O O Hf O O Hf Dy O Li O O Li O O Li Dy Li O Dy O Dy O", "tags": "1110001110011001101110100001111000000010001001111010111100111110101110002211112111212211122112112221222112211121111121111221221112121211221111121111111111111111", "positions_angstrom": [[4.71, 6.816, 10.01], [10.489, 4.146, 14.446], [1.194, 5.202, 11.433], [5.177, 0.056, 7.155], [10.236, 8.836, 7.541], [8.065, 0.122, 8.854], [4.815, 4.164, 10.955], [1.269, 0.296, 10.592], [8.327, 2.224, 10.949], [1.141, 4.42, 7.935], [4.697, 5.555, 5.975], [3.58, 3.094, 11.326], [9.754, 6.62, 13.96], [2.021, 5.082, 5.57], [1.091, 3.98, 6.368], [1.696, 5.845, 12.795], [4.591, 8.354, 10.745], [6.965, 6.523, 7.118], [10.187, 10.353, 10.301], [4.7, 5.172, 9.672], [1.449, 6.128, 10.071], [5.476, 10.496, 8.718], [8.315, 6.457, 9.612], [4.266, 1.364, 6.756], [8.49, 2.088, 7.126], [3.159, 6.142, 6.1], [2.283, 10.496, 5.785], [6.67, 10.453, 9.813], [1.976, 3.735, 11.24], [3.479, 1.734, 10.376], [7.774, 5.828, 12.013], [9.384, 10.019, 6.745], [2.674, 8.983, 6.298], [4.204, 9.258, 6.876], [2.622, 1.268, 6.768], [8.585, 3.684, 6.782], [8.774, 4.814, 7.962], [2.877, 6.382, 7.688], [2.718, 0.406, 9.829], [6.706, 0.15, 6.549], [2.934, 7.616, 5.416], [1.292, 8.655, 7.13], [3.123, 9.749, 14.178], [8.154, 0.487, 7.276], [1.854, 2.555, 6.19], [7.946, 5.449, 15.763], [3.275, 4.542, 9.216], [6.099, 9.118, 10.62], [7.002, 1.224, 10.78], [9.471, 7.399, 7.348], [6.701, 9.701, 14.824], [7.084, 4.106, 6.191], [8.784, 2.354, 12.474], [9.032, 5.272, 17.012], [9.642, 1.479, 10.171], [7.161, 3.328, 14.722], [10.009, 3.853, 5.935], [5.543, 4.683, 8.338], [4.086, 8.064, 12.26], [10.085, 4.926, 11.266], [8.528, 5.251, 10.734], [2.883, 4.537, 19.551], [4.208, 8.592, 13.859], [2.164, 1.002, 8.328], [7.761, 1.976, 15.294], [2.068, 5.464, 8.751], [10.338, 6.131, 16.605], [3.491, 9.456, 10.044], [7.189, 0.739, 14.373], [8.352, 6.4, 7.981], [6.032, 5.204, 6.865], [10.206, 9.215, 9.122], [9.763, 2.665, 21.696], [2.258, 9.525, 21.078], [7.468, 0.072, 18.697], [9.404, 3.682, 17.104], [9.353, 1.727, 15.204], [6.058, 9.889, 16.261], [3.7, 7.926, 21.526], [5.719, 3.043, 18.443], [0.629, -0.408, 17.534], [9.707, 7.982, 15.429], [10.342, 8.009, 23.341], [6.38, 3.124, 20.499], [2.288, 0.93, 23.002], [3.469, 0.889, 21.34], [9.224, 9.46, 18.599], [8.182, 3.548, 19.864], [6.481, 4.176, 16.738], [4.517, 2.707, 21.492], [9.075, 0.746, 21.492], [1.923, 9.38, 19.024], [3.165, 7.719, 19.492], [7.199, 4.081, 22.237], [6.372, 9.735, 20.405], [2.195, 4.104, 15.535], [10.154, 6.359, 21.455], [7.601, 7.072, 23.268], [6.325, 5.945, 22.316], [1.654, 1.338, 15.352], [10.268, 9.5, 21.201], [1.893, 2.881, 21.203], [2.369, 7.977, 23.156], [7.098, 1.297, 21.016], [5.614, 8.212, 18.481], [1.015, 6.252, 22.916], [2.112, 6.141, 21.218], [9.812, 1.101, 19.534], [6.581, 6.62, 19.279], [2.6, 6.154, 17.477], [2.281, 4.356, 23.226], [5.679, 0.855, 17.728], [1.474, 2.838, 17.732], [7.211, 2.011, 16.802], [1.771, 9.777, 15.679], [4.884, 0.458, 19.502], [9.108, 4.569, 21.457], [8.052, 8.878, 14.339], [0.735, 2.584, 19.562], [4.244, 7.558, 15.129], [1.466, 6.129, 19.26], [3.412, 4.502, 21.517], [0.9, 2.714, 22.897], [5.496, 5.118, 20.428], [8.771, 7.868, 21.862], [10.284, 0.748, 23.184], [4.167, 7.491, 17.261], [10.699, 4.563, 19.687], [8.047, 8.287, 19.752], [7.768, 9.662, 21.86], [1.188, 5.794, 14.753], [10.304, 4.539, 23.237], [0.487, 7.956, 19.051], [5.785, 7.717, 21.079], [7.827, 6.167, 20.907], [5.365, 5.741, 17.629], [4.33, 6.092, 22.578], [4.696, 9.85, 21.764], [1.319, 7.738, 15.388], [3.059, 9.255, 17.276], [0.465, 2.875, 15.938], [2.206, 0.966, 19.546], [8.023, 5.675, 18.192], [1.076, 9.598, 22.79], [8.552, 4.669, 13.72], [10.506, 9.703, 14.702], [2.489, 1.257, 17.692], [5.658, 9.294, 13.686], [8.045, 3.716, 10.319], [0.818, 2.365, 10.51], [9.438, 9.724, 11.55], [4.06, 1.564, 16.82], [8.385, 2.135, 18.569], [3.512, 4.094, 17.58], [8.431, 7.59, 12.694], [3.844, 2.6, 12.782], [9.212, 0.26, 13.444], [4.868, 3.932, 15.779], [3.587, 2.405, 14.842], [8.712, 8.564, 17.004]]}, "notes_on_the_results": {"known_limit": "Where our DFT code holds a lanthanide's 4f shell in the core, it uses pslibrary's PAW files with an added f projector. That projector was set by agreement with VASP, so a repeat in VASP isn't wholly independent. "}, "run_times": ["melt and quench of 2 cells with the learned potential PET-MAD, 64 runs (160 atoms): 2,082 to 7,195 s each on 4 vCPUs (AMD EPYC, Intel Xeon).", "r²SCAN relaxation in our DFT code, 128 runs (160 atoms): 103 to 866 s each on 16 vCPUs (AMD EPYC, Intel Xeon).", "HSE06 single point in our DFT code, 4 runs (160 atoms): 633 to 886 s each on 16 vCPUs (AMD EPYC, Intel Xeon)."]}